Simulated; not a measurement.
{"formula": "MgTaIr2", "space_group": "I4/mmm", "property": "surface energy and work function", "of": {"face": "(1 0 1)", "terminations": ["Mg, with Ir at 0.90 Å beneath it as cut", "Ir, with Ta at 0.90 Å beneath it as cut"]}, "method": {"name": "r²SCAN on a slab", "program": "dft", "known_error": "In our r²SCAN tests, work functions were 0.2 eV too low on average and up to 0.7 (37 faces of 16 crystals), and five elements' mean surface energies within 21% of measurement; compounds' are untested."}, "notes": ["The surface stress is rough: in our test on one face of a metal, it went from 0.8 to 1.9 N/m with the mesh and the thickness.", "The cut breaks 23.4 Mg–Ir (2.73 Å), 11.7 Ir–Ir (2.98 Å), 11.7 Mg–Ta (2.98 Å) and 11.7 Ta–Ir (2.73 Å) bonds per nm², for the two new faces together.", "The slab's two sides differ, so its energy and stress are their means, and any pair of numbers is in the order of the terminations.", "The slab is bare and stoichiometric. A learned potential (PET-OMat) chose its cut and starting positions, from which r²SCAN relaxed it, with its middle held. A reconstruction may have been missed, and no other thickness was tried.", "The values leave out spin–orbit coupling."], "structure": {"cell": {"a": 4.219, "c": 6.915}, "sites": [["Mg", "2a", 0, 0, 0], ["Ta", "2b", 0, 0, 0.5], ["Ir", "4d", 0, 0.5, 0.25]], "relaxed_in": "r²SCAN", "starting_structure": "a calculated one from the Materials Project", "slab": {"atoms": 24, "thickness_A": 10.8, "surface_cell": {"a": 4.22, "b": 8.1, "gamma": 90.0}}}, "values": {"mean_surface_energy_J_per_m2": 2.42, "work_function_eV": [3.65, 4.96], "mean_tensile_surface_stress_averaged_over_directions_N_per_m": 3.4, "outer_atoms_move_out_from_slab_middle_A": [{"Mg": 0.09}, {"Ir": -0.22}]}, "ground_state": {"method": "r²SCAN", "program": "dft", "energy_above_hull_meV_per_atom": 0, "magnetic_order": "none"}, "notes_on_the_results": {"notes": ["Another cut of this face gives 2.52 J/m².", "The remaining notes are on the crystal's structure and ground state.", "The crystal's relaxation began in space group Fm-3m with 4 atoms in the primitive cell, and didn't keep that symmetry."]}, "run_times": {"this_property": ["The learned potential PET-OMat, first guess at the structure, which DFT may not use (8 atoms): 9 s on 4 vCPUs (AMD EPYC).", "The learned potential PET-OMat, screening and relaxations of candidate slabs, 3 runs (at most 96 atoms): from 21 s (1 face) to 91 s (13 faces) on 16 vCPUs (AMD EPYC), summing to 2.4 min.", "r²SCAN relaxation in a fixed cell, 4 runs (cell with vacuum): from 49 s (24 atoms, 45 k-points, 6 steps) to 73 s (40 atoms, 28 k-points, 6 steps) on 16 vCPUs (Intel Xeon), summing to 4.2 min.", "r²SCAN single point, 5 runs: from 29 s (16 atoms, 10×10×10 k-mesh) to 97 s (40 atoms, 60 k-points, cell with vacuum) on 16 vCPUs (Intel Xeon), summing to 4.5 min.", "r²SCAN single point, 2 runs (8 atoms): 81 s (1,638 k-points) and 2.0 min (1,740 k-points) on 4 vCPUs (Intel Xeon).", "Together these used 3.2 vCPU-hours.", "These runs were for 4 cuts of its faces together."]}}